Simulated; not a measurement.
{"formula": "MgInGaO4", "space_group": "Imma", "property": "orbital make-up of the electronic states", "method": {"name": "r²SCAN, with Löwdin's projections of the states", "program": "our DFT code", "known_error": "In our tests on 61 crystals, our DFT code and VASP agreed within 0.05 eV on a centre and 1 point on a share nine times in ten, but another choice of orbitals often changes a share by 10 to 60% of itself, and typically moves a centre by 0.1 eV, or by 0.3 for an early metal's d and 0.7 for a metal's p."}, "notes": ["Our DFT code projects the states on free atoms' orbitals, made orthogonal by Löwdin's method, and our own script averages over energy, so counts and shares are approximate.", "A shell's centre is the mean energy of the middle 80% of its filled states, over all its element's atoms, and its marks are the means around their 10% and 90% points. Its count includes its share of the bonds, so a formally empty shell has one too.", "What a shell has below the lowest energy that is counted, as in the 2s bands of N, O and F, is left out, so its count can be short.", "Energies are from the valence-band top, and states are counted down to −12 eV, or −17 for In 5s and Ga 4s. A shell may have gaps between its marks, so its centre is a mean and needn't be a level. Weight in a distant band can pull a mark far out, and the centre too.", "The shares of the highest filled and the lowest empty state are means over any states that are degenerate with them. Those within 0.3 eV can differ, since a flatter band nearby can outweigh that state.", "These states are calculated without spin–orbit coupling, which would split In 5p.", "The remaining notes are on the crystal's structure and ground state.", "The gap in r²SCAN is typically 20 to 30% too narrow, by our tests."], "caution": "Some of these results are doubtful; see the notes after them.", "values": {"filled_shells": {"In 5s": {"electrons_per_atom": 0.5, "centre_eV": -4.78, "lower_mark_eV": -6.1, "upper_mark_eV": -3.1}, "In 5p": {"electrons_per_atom": 0.7, "centre_eV": -3.13, "lower_mark_eV": -5.1, "upper_mark_eV": -1.5}, "Ga 4s": {"electrons_per_atom": 0.5, "centre_eV": -5.37, "lower_mark_eV": -6.8, "upper_mark_eV": -3.7}, "Ga 4p": {"electrons_per_atom": 0.8, "centre_eV": -3.18, "lower_mark_eV": -4.8, "upper_mark_eV": -1.7}, "O 2p": {"electrons_per_atom": 5.1, "centre_eV": -2.05, "lower_mark_eV": -4.6, "upper_mark_eV": -0.4}}, "shares_within_0.3_eV_of_the_valence_band_top_percent": {"O 2p": 95, "the rest": 4}, "shares_within_0.3_eV_of_the_conduction_band_bottom_percent": {"In 5s": 24, "Ga 4s": 22, "O 2p": 9, "Ga 4p": 1, "In 5p": 1, "the rest": 43}, "shares_of_the_highest_filled_state_percent": {"O 2p": 96, "the rest": 4}, "shares_of_the_lowest_empty_state_percent": {"In 5s": 25, "Ga 4s": 23, "O 2p": 5, "Ga 4p": 1, "the rest": 46}}, "structure": {"cell": {"a": 6.024, "b": 6.141, "c": 8.542}, "sites": [["Mg", "4c", 0.25, 0.25, 0.25], ["In", "4a", 0, 0, 0], ["Ga", "4e", 0, 0.25, 0.6297], ["O", "8h", 0, 0.0083, 0.2512], ["O", "8i", 0.2487, 0.25, 0.4946]], "relaxed_in": "r²SCAN", "starting_structure": "a calculated one from the Alexandria database"}, "ground_state": {"method": "r²SCAN", "program": "our DFT code", "energy_above_hull_meV_per_atom": 41, "magnetic_order": "none"}, "notes_on_the_results": {"notes": ["The rest of the states lies in shells that aren't named, such as most elements' outer s, or in no orbital, as between the atoms. At the conduction-band bottom it is so large that the named shells are a poor description. Most metals' empty p shells aren't projected on, so their neighbours' counts and shares take in part of that weight."]}, "run_times": {"this_property": ["Our DFT code, r²SCAN single point with density of states (14 atoms, 5×5×5 k-mesh, 11×11×11 k-mesh for the density of states): 16 s on 16 vCPUs (AMD EPYC)."]}}